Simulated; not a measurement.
{"formula": "Ag2SiP2", "space_group": "I-42d", "property": "Pockels effect", "method": {"name": "r²SCAN perturbation theory for χ⁽²⁾, the Raman tensors, the Born charges and the vibrations at Γ, in a clamped cell at 0 K and at low optical frequency", "program": "The DFT code, with our own scripts for combining those by Veithen, Gonze and Ghosez's formula", "known_error": "The error of these figures isn't known, since our tests against measurement counted no such run."}, "caution": "Some of these results are doubtful; see the notes after them.", "structure": {"cell": {"a": 6.562, "c": 8.524}, "sites": [["Ag", "8d", 0.4483, 0.25, 0.125], ["Si", "4a", 0, 0, 0], ["P", "8d", 0.8302, 0.25, 0.125]], "relaxed_in": "r²SCAN", "starting_structure": "a calculated one from the Materials Project"}, "values": {"largest_r_pm_per_V": null, "largest_n3r_pm_per_V": null, "largest_n3r_over_the_permittivity_along_the_field_pm_per_V": null}, "ground_state": {"method": "r²SCAN", "program": "dft", "energy_above_hull_meV_per_atom": 0, "magnetic_order": "none"}, "notes_on_the_results": {"notes": ["This run failed a check, so its figures are only in these notes, as calculated, and aren't given as values. In r²SCAN the least direct gap is only 0.38 eV, under our limit of 0.7 eV, below which a response of third order depends strongly on the gap, and may not be converged.", "The electrons' response keeps r²SCAN's own gap, which is about 0.4 eV on its k-mesh, though a mesh can miss the band edges. The cell is clamped, as above its acoustic resonances, so the part that a piezoelectric strain adds is left out.", "r in pm/V, with its electrons' and its ions' parts in brackets, and x, y and z along a, b and c: r₄₁ = +0.65 (+0.59, +0.06), r₆₃ = +0.56 (+0.59, −0.02), and symmetry gives the rest.", "The largest coefficient for any polarisation of the light and direction of the field is 0.72 pm/V, for light polarised at θ = 52° from z and φ = 45° from x, and a field at θ = 61° from z and φ = 45° from x. The clamped permittivity along that field is 14.2.", "Of that coefficient, taken as positive, the electrons give +0.68 pm/V and the ions +0.04. The ions' largest parts come from the vibrations at 260 cm⁻¹ (+0.09 pm/V, with its kinetic energy 62% on P and 28% on Si), 50 cm⁻¹ (+0.07 pm/V, with 89% on Ag) and 469 cm⁻¹ (−0.05 pm/V, with 64% on Si and 36% on P).", "The electrons' refractive index n at low frequency is 3.530 for light polarised across c and 3.520 along it. A field E changes the refractive index n by −n³rE/2.", "The product n³r reaches 31.6 pm/V, for about the same light and field as r.", "The ratio of n³r to the clamped permittivity along the field reaches 2.23 pm/V, for about the same light and field as r.", "The remaining notes are on the crystal's structure and ground state.", "In r²SCAN, a gap as narrow as this crystal's is often half the real one, or less."]}, "run_times": {"this_property": ["r²SCAN DFPT Raman tensors and χ⁽²⁾ with their ground state (10 atoms, 4×4×4 k-mesh, 7×7×7 k-mesh for the density and further k-points of its own for the field's response): 6.5 min on 16 vCPUs (Intel Xeon).", "r²SCAN DFPT Γ-point phonons, permittivity and Born charges with their ground state (10 atoms, 192 k-points, further k-points of its own for the field's response): 76 s on 16 vCPUs (AMD EPYC).", "Together these used 2.1 vCPU-hours."]}}